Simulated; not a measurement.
{"reaction": "[Sn(H₂O)₅]²⁺ + CH₂N₅⁻ ⇌ [Sn(CH₃N₅)(OH)(H₂O)₂]⁺ + 2 H₂O", "what": "Binding of CH₂N₅⁻, to give Sn(II) with 1 × 5-aminotetrazolate, at a net charge of +1", "ligand": {"name": "5-aminotetrazolate", "as_a_neutral_molecule": "CH₃N₅", "SMILES_without_its_movable_protons,_and_with_its_donors_numbered": "Nc1[n-:1][n:2][n:3][n:4]1"}, "about": "An equilibrium in water at 25 °C and infinite dilution, of the sort that decides what wet etches, cleans and polishes dissolve and keep in solution. A complex here has one central atom, and is given in its lowest form found, with whatever number of bound waters that has. Ions and ligands are crossed to fill series, so many of these species would really precipitate, polymerise or react further, or form too slowly to be seen, and none of that is considered.", "series": ["Binding of CH₂N₅⁻, to give M(II) with 1 × 5-aminotetrazolate, at a net charge of +1", "Binding of L, with a charge of −1, to give Sn(II) with 1 × L, at a net charge of +1", "Binding of CH₂N₅⁻, to give Sn(II) with n × 5-aminotetrazolate, at a net charge of +2 − n"], "method": {"solvent": "There are two models of the water, both inside a continuum. The fuller one gives each solute 12 explicit outer waters, beyond any that are bound to its centre. The other has no outer waters. The continuum has no hydrogen bonds, and hydrates small or highly charged ions too weakly, so without outer waters a reaction that neutralises charge is often too favourable by many powers of ten.", "structures": "The learned potential OrbMol-v2, with a cheap continuum and corrections from DFT, searched the number of bound waters, the donors, the protons' places, the shape and the conformation. The lowest forms were then relaxed in B3LYP-D4 by PySCF, in C-PCM water with SMD's radii, with def2-SVP on H to F, def2-TZVP on heavier atoms (less the main groups' f functions), and diffuse functions on N, chalcogens and halogens. They were ranked by their free energy in ωB97M-V, the main method, less 8 kJ/mol for each bound water, which is our estimate of its gain from outer waters. The lowest was given outer waters, as were any close second and any likely form with one or two more bound waters, which may last only among outer ones. The lowest of those was then taken, by that method and the potential's vibrations, or by DFT's own where those were in doubt. It's used in every method. The model with no outer waters uses the form from which that cluster was begun, which needn't be its own lowest. Except under its clusters, a species is described below as it is with no outer waters.", "outer_waters": "The learned potential searched about 250 arrangements of the outer waters on that form, and B3LYP-D4 relaxed the whole of the likeliest cluster in which the solute keeps its protons and ligands. Its vibrations are from one-sided differences of DFT's forces, less the potential's estimate of their anharmonic error. A solute X has the chemical potential of X(H₂O)₁₂, less that of (H₂O)₁₂ at a twelfth of the liquid's concentration. One minimum so stands for the liquid's many arrangements. Bound waters may come off as it relaxes, which leaves more than 12 outer ones, and those further ones are subtracted at water's own chemical potential. The solute's conformation isn't searched again among the waters, so it may keep an inner hydrogen bond that they would really open. A free ligand, or an ion with only water's ligands, usually has the mean of two or three independent searches. Any CCSD(T) value with outer waters is ωB97M-V's, plus what CCSD(T) changes in the reaction without them, in which each proton is for this counted as H₃O⁺ less H₂O. There is none if a species has another form among the waters.", "free_energies": "All methods share the terms for nuclear motion: a rigid rotor with B3LYP-D4's unscaled harmonic vibrations, from differences of its forces, with Grimme's free-rotor entropy for modes under about 100 cm⁻¹. Small imaginary wavenumbers, which waters' nearly free turns often give, count as real. The terms include the spin's multiplicity and the symmetry number, which for a complex and its clusters is that of its donors on the nearest ideal polyhedron, halved if it's chiral and its ligand isn't. A linear complex has the whole molecule's, if that is larger. Other forms, conformers and orbital degeneracy aren't counted. Solutes are at 1 mol/L, and water is the pure liquid.", "further_searches": "The outer waters of [Sn(H₂O)₅]²⁺ were searched three more times than usual, since its first result was in doubt, and it has the mean of the clusters that are given below.", "energies": "Final energies are single points by PySCF, in the def2-TZVPD basis with density fitting, in SMD's continuum of water at 25 °C, with SMD18's radii for Br and I and at least 2 Å for each metal. Elements past Kr have def2's scalar-relativistic core potentials, and there is no other relativity, no spin–orbit coupling and no counterpoise correction. The second continuum is C-PCM, with 1.2 times the van der Waals radii (1.32 Å for H, and at least 2.4 Å for metals) and no surface tensions. The values in a vacuum are on the same structures. There most ions with two or more negative charges don't bind their last electrons, which only the basis holds in. CCSD(T) is a composite estimate of its basis limit in a vacuum, with ωB97M-V's solvation energy added: Hartree–Fock in quadruple zeta, MP2's correlation extrapolated from triple and quadruple zeta (both by PySCF), and Psi4's DLPNO-CCSD(T) less its local MP2 in triple zeta, with its normal cut-offs, but for a tight one on pairs and looser ones on triples. The bases are jun-cc-pV(n+d)Z for H, B to F and Al to Cl, cc-pwCVnZ for the d block, and aug-cc-pwCVnZ less its highest diffuse shell for the heavier p block, with core potentials from Cu on. The d block's outer cores and the heavier p block's d shells are correlated, and other cores are frozen. On 14 small reactions of ours, the local approximation was 0.014 eV (0.6% of their mean size) from canonical CCSD(T) on average, and at most 0.04 eV (3%), and bound every complex a little too weakly.", "water": "With outer waters, a water molecule's chemical potential is the step from (H₂O)₁₂ to (H₂O)₁₃, by the means of about 16 searches of each. Without them, it's that of one molecule in the continuum, at 55.34 mol/L.", "properties": "Charges, spins and Wiberg's bond orders are of ωB97M-V's orbitals in SMD, in intrinsic atomic orbitals that are built on the free atoms' Hartree–Fock orbitals. The frontier levels are that calculation's too, where the lowest empty one is often a diffuse state, and the dipole is about the centre of mass.", "tests": "Of 464 species that were searched again with twice the starts, 13 came out over 14 kJ/mol lower with outer waters, which is 2.5 powers of ten in a constant, and 13 as much higher. The largest fall was 25 kJ/mol. Of 925 searches of outer waters on ions that had several, 1 ended over 25 kJ/mol above their middle one, or the lower of two. Such a stray is left out, but wouldn't be noticed in a complex with a ligand, which nearly always has only one. In 189 reactions with no outer waters, ωB97M-V/def2-QZVPPD was 2.9 kJ/mol from the main method on average (4.2% of their free energies' mean size). In 189 reactions with no outer waters, ωB97M-V by Psi4 was 0.9 kJ/mol from the main method on average (1.3% of their free energies' mean size).", "runs": "The runs below include those on rival forms, whose warnings needn't apply to the forms that are used."}, "results": [{"model": "with 12 outer waters", "equation": "[Sn(H₂O)₅]²⁺ + CH₂N₅⁻ ⇌ [Sn(CH₃N₅)(OH)(H₂O)₂]⁺ + 2 H₂O", "known_error": "Against 553 binding constants that were measured, or follow from measured constants, ωB97M-V's values with 12 outer waters were 2.5 powers of ten off on average (50% of their mean size), with a mean error of +1.8. The other methods' average misses were: PBE0-D3(BJ) 3.3, r²SCAN-D4 2.9, CCSD(T) 2.5 (on 131). Between like-charged cases that differ only in the ion or the ligand, the 2741 changes were off by 67% of their measured mean size, and 92% of the 1754 of a power of ten or more had the right sign. Within one oxidation state, the 2708 changes were off by 67% of their measured mean size, and 92% of the 1736 of a power of ten or more had the right sign. The check of ωB97M-V, whose marks were 2 powers of ten, 50% and 85%, was missed. For the 270 with a ligand that we class, like this one, as binding by one donor, the mean error was +0.3, with a standard deviation of 1.9. For the 137 with this case's charges, the mean error was +1.3, with a standard deviation of 2.0. For the 15 with this ion, the mean error was +0.1, with a standard deviation of 3.9. Too few have this ligand to give an error for those.", "scatter": "Independent searches of one solute's outer waters scatter by about 6 kJ/mol, which here is a standard deviation of about 1.3 in the value.", "log₁₀ K of binding": {"ωB97M-V": 3.3, "PBE0-D3(BJ)": 3.2, "r²SCAN-D4": 3.4, "CCSD(T)": 3.9}, "agreement": "The 4 methods agree in sign, and span 0.7, or 21% of ωB97M-V's value. They share the structures and the model of the water, whose errors aren't in that spread."}, {"model": "with no outer waters", "equation": "[Sn(H₂O)₅]²⁺ + CH₂N₅⁻ ⇌ [Sn(CH₃N₅)(OH)(H₂O)₂]⁺ + 2 H₂O", "known_error": "Against 553 binding constants that were measured, or follow from measured constants, ωB97M-V's values with no outer waters were 9.3 powers of ten off on average (185% of their mean size), with a mean error of +9.3. The other methods' average misses were: PBE0-D3(BJ) 10.0, r²SCAN-D4 10.1, LC-ωPBE-D3(BJ) 10.4, CCSD(T) 9.1 (on 188). Between like-charged cases that differ only in the ion or the ligand, the 2741 changes were off by 121% of their measured mean size, and 93% of the 1754 of a power of ten or more had the right sign. Within one oxidation state, the 2708 changes were off by 120% of their measured mean size, and 93% of the 1736 of a power of ten or more had the right sign. The check of ωB97M-V, whose marks were 2 powers of ten, 50% and 85%, was missed. For the 270 with a ligand that we class, like this one, as binding by one donor, the mean error was +6.9, with a standard deviation of 5.1. For the 137 with this case's charges, the mean error was +7.7, with a standard deviation of 4.2. For the 15 with this ion, the mean error was +10.8, with a standard deviation of 7.8. Too few have this ligand to give an error for those.", "log₁₀ K of binding": {"ωB97M-V": 10.9, "PBE0-D3(BJ)": 12.6, "r²SCAN-D4": 12.1, "LC-ωPBE-D3(BJ)": 14.1, "CCSD(T)": 11.4}, "agreement": "The 5 methods agree in sign, and span 3.2, or 29% of ωB97M-V's value. They share the structures and the model of the water, whose errors aren't in that spread.", "in_another_continuum": {"ωB97M-V in C-PCM": 16.3}}], "free_energy's_parts_kJ_per_mol": {"ωB97M-V energy in a vacuum": -894.5, "ωB97M-V SMD solvation": 834.3, "B3LYP-D4 nuclear motion, with spin and symmetry": -2.0, "total with no outer waters": -62.1, "ωB97M-V change to the model with outer waters": 43.0, "total with 12 outer waters": -19.1}, "species": [{"species": "[Sn(H₂O)₅]²⁺", "spin": "singlet", "coordination_number": 5, "shape": "irregular, and nearest to square pyramidal", "bonds_to_the_centre": [{"donor": "H₂O", "B3LYP-D4_lengths_Å": [2.319, 2.481, 2.482, 2.491, 2.507], "ωB97M-V_bond_orders": [0.33, 0.26, 0.25, 0.25, 0.25]}], "ωB97M-V_charges_e": {"Sn": 1.26, "H₂O, on average": 0.15}, "most_positive_proton": {"on": "O", "ωB97M-V_charge_e": 0.44, "B3LYP-D4_bond_length_Å": 0.973}, "ωB97M-V_levels_eV": {"highest filled": -10.221, "lowest empty": 0.489}, "ωB97M-V_dipole_D": 5.11, "ωB97M-V_SMD_solvation_energy_kJ_per_mol": -917.5, "CCSD_T1_diagnostic": 0.0118, "B3LYP-D4_zero_point_energy_kJ_per_mol": 315.7, "symmetry_number": 4, "searched": {"relaxations by the learned potential": 264, "constitutions ranked by DFT": 10, "forms that DFT began to relax": 6}, "other_forms": [{"form": "[Sn(H₂O)₆]²⁺", "spin": "singlet", "shape": "pentagonal pyramidal", "donors": {"H₂O": 6}, "free_energy_above_it_with_no_outer_waters_kJ_per_mol": {"ωB97M-V": 6.6, "PBE0-D3(BJ)": 8.4, "r²SCAN-D4": 5.4, "LC-ωPBE-D3(BJ)": 10.0}}, {"form": "[Sn(H₂O)₄]²⁺", "spin": "singlet", "shape": "seesaw", "donors": {"H₂O": 4}, "free_energy_above_it_with_no_outer_waters_kJ_per_mol": {"ωB97M-V": 3.4, "PBE0-D3(BJ)": 4.0, "r²SCAN-D4": 6.8, "LC-ωPBE-D3(BJ)": -0.4}}], "forms_compared_with_outer_waters": {"about": "Each is from its own search, and as DFT left it. Their free energies are by ωB97M-V and the learned potential's vibrations, and are unsure by about 10 kJ/mol. ", "forms": [{"form": "[Sn(H₂O)₅]²⁺", "spin": "singlet", "shape": "square pyramidal", "donors": {"H₂O": 5}, "free_energy_kJ_per_mol": 0}, {"form": "[Sn(H₂O)₆]²⁺", "spin": "singlet", "shape": "pentagonal pyramidal", "donors": {"H₂O": 6}}]}, "its_clusters_with_outer_waters": [{"hydrogen_bonds_given_to_the_outer_waters": 8, "hydrogen_bonds_taken_from_them": 2, "ωB97M-V_charge_on_them_e": 0.56, "B3LYP-D4_bonds_to_the_centre_Å": {"H₂O": [2.218, 2.295, 2.387, 2.653, 2.821]}, "ωB97M-V_chemical_potential_less_that_with_no_outer_waters_kJ_per_mol": -32.2}, {"hydrogen_bonds_given_to_the_outer_waters": 9, "hydrogen_bonds_taken_from_them": 3, "ωB97M-V_charge_on_them_e": 0.55, "B3LYP-D4_bonds_to_the_centre_Å": {"H₂O": [2.281, 2.332, 2.442, 2.587, 2.758]}, "ωB97M-V_chemical_potential_less_that_with_no_outer_waters_kJ_per_mol": -6.0}, {"hydrogen_bonds_given_to_the_outer_waters": 9, "hydrogen_bonds_taken_from_them": 2, "ωB97M-V_charge_on_them_e": 0.58, "B3LYP-D4_bonds_to_the_centre_Å": {"H₂O": [2.224, 2.322, 2.39, 2.698, 2.752]}, "ωB97M-V_chemical_potential_less_that_with_no_outer_waters_kJ_per_mol": -17.1}, {"hydrogen_bonds_given_to_the_outer_waters": 10, "hydrogen_bonds_taken_from_them": 2, "ωB97M-V_charge_on_them_e": 0.6, "B3LYP-D4_bonds_to_the_centre_Å": {"H₂O": [2.259, 2.321, 2.441, 2.565, 2.777]}, "ωB97M-V_chemical_potential_less_that_with_no_outer_waters_kJ_per_mol": -20.9}, {"hydrogen_bonds_given_to_the_outer_waters": 10, "hydrogen_bonds_taken_from_them": 2, "ωB97M-V_charge_on_them_e": 0.63, "B3LYP-D4_bonds_to_the_centre_Å": {"H₂O": [2.229, 2.364, 2.514, 2.525, 2.742]}, "ωB97M-V_chemical_potential_less_that_with_no_outer_waters_kJ_per_mol": -21.6}]}, {"species": "CH₂N₅⁻", "spin": "singlet", "most_positive_proton": {"on": "N", "ωB97M-V_charge_e": 0.323, "B3LYP-D4_bond_length_Å": 1.018}, "ωB97M-V_most_negative_donor's_charge_e": -0.46, "ωB97M-V_levels_eV": {"highest filled": -8.246, "lowest empty": 1.527}, "ωB97M-V_dipole_D": 6.86, "ωB97M-V_SMD_solvation_energy_kJ_per_mol": -283.6, "CCSD_T1_diagnostic": 0.0136, "B3LYP-D4_zero_point_energy_kJ_per_mol": 131.9, "symmetry_number": 1, "searched": {"relaxations by the learned potential": 176, "constitutions ranked by DFT": 1, "forms that DFT began to relax": 3}, "its_clusters_with_outer_waters": [{"hydrogen_bonds_given_to_the_outer_waters": 1, "hydrogen_bonds_taken_from_them": 5, "ωB97M-V_charge_on_them_e": -0.41, "ωB97M-V_chemical_potential_less_that_with_no_outer_waters_kJ_per_mol": 4.0}, {"hydrogen_bonds_given_to_the_outer_waters": 1, "hydrogen_bonds_taken_from_them": 6, "ωB97M-V_charge_on_them_e": -0.39, "ωB97M-V_chemical_potential_less_that_with_no_outer_waters_kJ_per_mol": 0.6}, {"hydrogen_bonds_given_to_the_outer_waters": 2, "hydrogen_bonds_taken_from_them": 6, "ωB97M-V_charge_on_them_e": -0.38, "ωB97M-V_chemical_potential_less_that_with_no_outer_waters_kJ_per_mol": 3.7}]}, {"species": "[Sn(CH₃N₅)(OH)(H₂O)₂]⁺", "spin": "singlet", "coordination_number": 4, "shape": "distorted seesaw", "opposite_each_other": ["H₂O and H₂O"], "bonds_to_the_centre": [{"donor": "ring N (like atom 1) of CH₃N₅", "B3LYP-D4_lengths_Å": [2.315], "ωB97M-V_bond_orders": [0.43]}, {"donor": "OH", "B3LYP-D4_lengths_Å": [2.094], "ωB97M-V_bond_orders": [0.62]}, {"donor": "H₂O", "B3LYP-D4_lengths_Å": [2.521, 2.563], "ωB97M-V_bond_orders": [0.23, 0.21]}], "ωB97M-V_charges_e": {"Sn": 1.11, "CH₃N₅": 0.21, "OH": -0.56, "H₂O, on average": 0.12}, "the_ligands'_movable_protons_are_on": {"ring N (like atom 1)": 1}, "most_positive_proton": {"on": "O", "ωB97M-V_charge_e": 0.429, "B3LYP-D4_bond_length_Å": 0.972}, "ωB97M-V_levels_eV": {"highest filled": -9.573, "lowest empty": 0.623}, "ωB97M-V_dipole_D": 8.88, "ωB97M-V_SMD_solvation_energy_kJ_per_mol": -305.2, "CCSD_T1_diagnostic": 0.0144, "B3LYP-D4_zero_point_energy_kJ_per_mol": 328.2, "symmetry_number": 1, "searched": {"relaxations by the learned potential": 220, "constitutions ranked by DFT": 32, "forms that DFT began to relax": 9}, "other_forms": [{"form": "[Sn(CH₃N₅)(OH)(H₂O)]⁺", "spin": "singlet", "shape": "trigonal pyramidal", "donors": {"ring N (like atom 1) of CH₃N₅": 1, "OH": 1, "H₂O": 1}, "the_ligands'_movable_protons_are_on": {"ring N (like atom 1)": 1}, "free_energy_above_it_with_no_outer_waters_kJ_per_mol": {"ωB97M-V": -2.1, "PBE0-D3(BJ)": -2.9, "r²SCAN-D4": -0.4, "LC-ωPBE-D3(BJ)": -4.4}}, {"form": "[Sn(CH₂N₅)(H₂O)₄]⁺", "spin": "singlet", "shape": "square pyramidal", "donors": {"ring N (like atom 1) of CH₂N₅": 1, "H₂O": 4}, "free_energy_above_it_with_no_outer_waters_kJ_per_mol": {"ωB97M-V": 31.2, "PBE0-D3(BJ)": 32.5, "r²SCAN-D4": 33.2, "LC-ωPBE-D3(BJ)": 43.4}}], "B3LYP-D4_harmonic_wavenumbers_cm⁻¹": "12i 41 57 70 91 113 132 138 145 166 175 191 218 240 283 318 370 415 442 452 466 523 564 677 692 756 767 789 1041 1062 1089 1124 1189 1342 1461 1480 1544 1578 1588 1702 3242 3578 3639 3740 3742 3788 3818 3822", "B3LYP-D4_atoms_Å": "Sn 0.000 0.000 0.000; N -0.704 1.096 3.481; C 0.280 0.219 3.338; N 0.720 -0.307 2.178; N 1.735 -1.153 2.470; N 1.946 -1.179 3.725; N 1.055 -0.333 4.297; H -0.970 1.436 4.399; H -1.186 1.393 2.616; O -1.368 1.364 0.807; O -1.598 -1.791 0.900; O 1.579 1.924 0.401; H 1.032 -0.189 5.307; H -2.269 1.196 0.487; H -2.264 -2.053 0.243; H -2.110 -1.473 1.662; H 1.631 2.522 -0.363; H 1.291 2.486 1.140", "forms_compared_with_outer_waters": {"about": "Each is from its own search, and as DFT left it. Their free energies are by ωB97M-V and the learned potential's vibrations, and are unsure by about 10 kJ/mol. ", "forms": [{"form": "[Sn(CH₃N₅)(OH)(H₂O)₂]⁺", "spin": "singlet", "shape": "seesaw", "donors": {"ring N (like atom 1) of CH₃N₅": 1, "OH": 1, "H₂O": 2}, "the_ligands'_movable_protons_are_on": {"ring N (like atom 1)": 1}, "free_energy_kJ_per_mol": 0}, {"form": "[Sn(CH₃N₅)(OH)(H₂O)]⁺", "spin": "singlet", "shape": "trigonal pyramidal", "donors": {"ring N (like atom 1) of CH₃N₅": 1, "OH": 1, "H₂O": 1}, "the_ligands'_movable_protons_are_on": {"ring N (like atom 1)": 1}}, {"form": "[Sn(CH₃N₅)(OH)(H₂O)₃]⁺", "spin": "singlet", "shape": "square pyramidal", "donors": {"ring N (like atom 1) of CH₃N₅": 1, "OH": 1, "H₂O": 3}, "the_ligands'_movable_protons_are_on": {"ring N (like atom 1)": 1}, "free_energy_kJ_per_mol": 19}]}, "its_clusters_with_outer_waters": [{"hydrogen_bonds_given_to_the_outer_waters": 7, "hydrogen_bonds_taken_from_them": 3, "ωB97M-V_charge_on_them_e": 0.27, "B3LYP-D4_bonds_to_the_centre_Å": {"ring N (like atom 1) of CH₃N₅": [2.336], "OH": [2.09], "H₂O": [2.523, 2.555]}, "ωB97M-V_chemical_potential_less_that_with_no_outer_waters_kJ_per_mol": 8.1}], "the_first_cluster's_B3LYP-D4_atoms_Å": "Sn 0.000 0.000 0.000; N -1.414 1.947 2.825; C -0.237 1.336 3.053; N 0.330 0.397 2.278; N 1.473 0.008 2.889; N 1.624 0.647 3.985; N 0.571 1.481 4.118; H -1.559 2.835 3.312; H -1.671 1.932 1.819; O -1.519 1.431 0.109; O -1.797 -1.539 0.964; O 1.427 2.079 0.061; H 0.489 2.188 4.895; H -2.401 1.118 -0.197; H -2.455 -1.674 0.240; H -2.302 -1.143 1.725; H 1.369 2.462 -0.851; H 1.066 2.796 0.630; O -0.317 -3.788 0.304; H -0.800 -3.047 0.735; H 0.610 -3.664 0.559; O -5.499 0.380 1.541; H -6.209 -0.280 1.481; H -5.929 1.177 1.889; O -3.223 -0.408 2.977; H -4.055 -0.138 2.529; H -2.741 0.430 3.121; O 0.857 3.203 -2.375; H 0.018 3.545 -1.975; H 1.367 3.992 -2.615; O -0.964 -2.941 -2.255; H -0.634 -3.271 -1.383; H -0.358 -2.223 -2.493; O -0.977 4.807 3.688; H -0.515 4.763 2.815; H -1.373 5.689 3.736; O 0.236 3.583 5.816; H -0.422 3.466 6.519; H -0.216 4.123 5.120; O 0.266 4.411 1.259; H 0.889 5.120 1.037; H -0.388 4.405 0.521; O -1.354 3.835 -0.906; H -1.382 2.906 -0.519; H -2.254 3.928 -1.285; O -4.053 0.739 -0.833; H -4.605 0.626 -0.028; H -3.837 -0.173 -1.129; O -3.941 3.326 -1.922; H -4.018 2.411 -1.570; H -4.735 3.783 -1.606; O -3.295 -1.884 -1.327; H -3.977 -2.570 -1.381; H -2.492 -2.264 -1.772"}], "run_times": ["a search by a learned potential (OrbMol-v2, with a cheap continuum), with single points by B3LYP-D4 in C-PCM water in PySCF, 3 runs (3 to 19 atoms): 18 to 232 s each on 8 vCPUs (AMD EPYC).", "relaxation of the likeliest forms by B3LYP-D4 in C-PCM water, in PySCF, 3 runs (13 to 21 atoms): 118 to 1,187 s each on 8 vCPUs (AMD EPYC).", "a search by a learned potential (OrbMol-v2, with a cheap continuum), with single points and forces by B3LYP-D4 in C-PCM water in PySCF (19 atoms): 189 s on 8 vCPUs (AMD EPYC).", "relaxation of the likeliest forms by B3LYP-D4 in C-PCM water, in PySCF, 2 runs (3 to 8 atoms): 17 to 67 s each on 4 vCPUs (AMD EPYC).", "vibrations by B3LYP-D4 in C-PCM water, in PySCF, 3 runs (3 to 13 atoms): 5 to 442 s each on 4 vCPUs (AMD EPYC).", "def2-TZVPD single points in PySCF, in four functionals in SMD water, and in ωB97M-V also in C-PCM and a vacuum, 10 runs (3 to 21 atoms): 11 to 573 s each on 4 vCPUs (AMD EPYC, Intel Xeon).", "vibrations by B3LYP-D4 in C-PCM water, in PySCF, 5 runs (15 to 21 atoms): 180 to 443 s each on 16 vCPUs (AMD EPYC, Intel Xeon).", "a search of outer waters by a learned potential (OrbMol-v2, with a cheap continuum), 13 runs (44 to 57 atoms): 580 to 1,226 s each on 32 vCPUs (AMD EPYC, Intel Xeon).", "relaxation with outer waters by B3LYP-D4 in C-PCM water, in PySCF, 13 runs (44 to 57 atoms): 406 to 1,527 s each on 16 vCPUs (AMD EPYC, Intel Xeon).", "def2-TZVPD single points in PySCF, in three functionals in SMD water, 11 runs (44 to 55 atoms): 682 to 1,086 s each on 16 vCPUs (AMD EPYC, Intel Xeon).", "vibrations with outer waters by B3LYP-D4 in C-PCM water, in PySCF, 15 runs (44 to 54 atoms): 1,207 to 2,866 s each on 32 vCPUs (AMD EPYC, Intel Xeon).", "a search by a learned potential (OrbMol-v2, with a cheap continuum), with single points and forces by B3LYP-D4 in C-PCM water in PySCF (21 atoms): 489 s on 16 vCPUs (Intel Xeon).", "a search for forms with more bound waters by a learned potential (OrbMol-v2, with a cheap continuum), with single points by B3LYP-D4 in C-PCM water in PySCF (21 atoms): 72 s on 8 vCPUs (Intel Xeon).", "def2-TZVPD single points in PySCF, in three functionals in SMD water, 2 runs (54 to 57 atoms): 803 to 1,022 s each on 32 vCPUs (AMD EPYC)."]}